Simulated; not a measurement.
{"formula": "HfRhPdSn", "space_group": "F-43m", "property": "relaxed structure and formation energy", "method": {"name": "r²SCAN", "program": "dft", "known_error": "On alloys and other crystals with few anions or none in our tests, it missed measured formation enthalpies by 0.05 eV per atom and volumes by 1.5% on average. Its competing phases and elements may have used any of our builds. Put on one zero, their energies agreed within 0.13 meV per atom in nine of ten, but about one magnetic run in fifty ended in another state."}, "notes": ["A learned potential took the relaxation's first steps, and DFT finished it. No distortion of lower symmetry was looked for, except any that an order of spins or orbitals brings, so the crystal may be unstable against one.", "The values with spin–orbit coupling rest on a further run, with no atom moved. All the others leave it out.", "The hull is built from a list of measured and predicted phases of these elements, in the same method. Most of those were relaxed by a learned potential and then loosely by DFT, which in a few left the potential's cell as it was.", "In our tests the cohesive energies of 22 transition metals missed by 0.4 eV per atom on average, and a compound carries its elements' errors in proportion.", "The states at the Fermi level are averaged over about 0.1 eV.", "Our list of phases has no other structure of this formula, so none was compared.", "r²SCAN puts grey tin, the reference for Sn, about 0.1 eV per atom too far below white tin, the metal (against the real difference in Mehl et al., arXiv:2010.07168). So a metal's formation energy can be about 0.1 eV too high for each Sn atom, as our fit to measured intermetallics also finds, with a wide scatter. That changes its energy above the hull only where elemental Sn is a competing phase."], "values": {"formation_energy_eV_per_atom": -0.74, "energy_above_hull_meV_per_atom": 68, "cohesive_energy_eV_per_atom": 5.53, "band_gap_eV": 0.0, "states_at_fermi_level_per_eV_per_atom": 0.53, "unenhanced_sommerfeld_coefficient_mJ_per_K2_per_mol_of_atoms": 1.24, "density_g_per_cm3": 12.2, "volume_Å3_per_atom": 17.23, "magnetic_order": "none", "formation_energy_with_spin_orbit_eV_per_atom": -0.737, "band_gap_with_spin_orbit_eV": 0.0, "states_at_fermi_level_with_spin_orbit_per_eV_per_atom": 0.52, "dimensions_of_bonding": 3, "is_polar": false, "nearest_neighbours_Å": {"Hf–Rh": 2.82, "Pd–Sn": 2.82, "Rh–Sn": 2.82}, "neighbours": {"Hf": "4 Rh at 2.82 Å, 4 Pd at 2.82 Å and 6 Sn at 3.25 Å", "Rh": "4 Hf at 2.82 Å, 4 Sn at 2.82 Å and 6 Pd at 3.25 Å", "Pd": "4 Sn at 2.82 Å, 4 Hf at 2.82 Å and 6 Rh at 3.25 Å", "Sn": "4 Rh at 2.82 Å, 4 Pd at 2.82 Å and 6 Hf at 3.25 Å"}, "lowest_mixture_of_other_formulas": [{"formula": "Hf2Rh3Sn2", "space_group": "R3m", "share_of_atoms": 0.583, "formation_energy_eV_per_atom": -0.844, "structure_is_by_analogy": true}, {"formula": "HfPd3", "space_group": "P6_3/mmc", "share_of_atoms": 0.222, "formation_energy_eV_per_atom": -0.881, "structure_is_from": "the Materials Project"}, {"formula": "PdSn", "space_group": "Pnma", "share_of_atoms": 0.111, "formation_energy_eV_per_atom": -0.503, "structure_is_from": "the Materials Project"}, {"formula": "HfPdSn", "space_group": "F-43m", "share_of_atoms": 0.083, "formation_energy_eV_per_atom": -0.774, "structure_is_from": "the Materials Project"}], "energy_above_that_mixture_meV_per_atom": 68}, "structure": {"cell": {"a": 6.508}, "sites": [["Hf", "4a", 0, 0, 0], ["Rh", "4c", 0.25, 0.25, 0.25], ["Pd", "4d", 0.75, 0.75, 0.75], ["Sn", "4b", 0.5, 0.5, 0.5]], "relaxed_in": "r²SCAN", "before_relaxation": {"source": "a calculated one from the Alexandria database", "space_group": "F-43m", "cell": {"a": 6.551}, "sites": [["Hf", "4a", 0, 0, 0], ["Rh", "4c", 0.25, 0.25, 0.25], ["Pd", "4d", 0.75, 0.75, 0.75], ["Sn", "4b", 0.5, 0.5, 0.5]]}}, "notes_on_the_results": {"notes": ["The formation energy is relative to hcp Hf, fcc Rh, fcc Pd (ferromagnetic in r²SCAN, unlike the real metal; the moments lower that metal by about 10 meV per Pd atom) and grey Sn.", "No lower state came from starting with parallel or opposed spins."]}, "run_times": {"relaxation_and_ground_state": ["The learned potential PET-MAD, first guess at the structure, which DFT may not use (4 atoms): 12 s on 4 vCPUs (AMD EPYC).", "r²SCAN single point, 7 runs: from 4 s (4 atoms, 8×8×8 k-mesh, light settings) to 28 s (8 atoms, 256 k-points, spin-polarised, light settings) on 4 vCPUs, summing to 82 s.", "r²SCAN relaxation, 2 runs (4 atoms, 4 steps): 5 s (8×8×8 k-mesh) and 37 s (15×15×15 k-mesh) on 4 vCPUs.", "r²SCAN single point with band energies (4 atoms, 9×9×9 k-mesh, bands at 108 k-points): 18 s on 4 vCPUs (Intel Xeon).", "r²SCAN single point with density of states (4 atoms, 2,000 k-points): 20 s on 4 vCPUs (Intel Xeon).", "r²SCAN+SOC single point with density of states (4 atoms, 2,000 k-points): 11 s on 16 vCPUs (AMD EPYC).", "Together these used 15 vCPU-minutes."]}}